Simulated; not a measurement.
{"formula": "K4Y3ScTe8", "space_group": "R-3m", "property": "electric field gradients and quadrupole couplings", "method": {"name": "r²SCAN+rVV10", "program": "dft", "known_error": "In our tests on 74 crystals, 83 quadrupole couplings of various elements lay typically 10% from the measured ones, and within 25% four times in five, though small ones can be far off."}, "notes": ["The gradients are for atoms at rest. Vzz is the tensor's principal value of largest size. A coupling is the size of eQVzz/h, for the isotope's tabulated quadrupole moment Q (Stone, IAEA, INDC(NDS)-0833, 2021). A site's number counts its element's sites in the structure's order.", "Spin–orbit coupling is left out, which can move the gradients at and beside Te. In our tests it moved some heavy elements' by next to nothing, and Bi's in Bi₂Se₃ by over half.", "The remaining notes are on the crystal's structure and ground state.", "The gap in r²SCAN+rVV10 is typically 20 to 30% too narrow, by our tests.", "With spin–orbit coupling a gap in r²SCAN+rVV10 is usually too narrow, so it needn't be nearer the real one than the gap without."], "values": {"sites": {"K1": {"Vzz_1e21_V_per_m2": -0.85, "asymmetry": 0.0, "isotope": "39K", "quadrupole_coupling_size_MHz": 1.24, "highest_NQR_line_MHz": 0.62}, "K2": {"Vzz_1e21_V_per_m2": -0.98, "asymmetry": 0.16, "isotope": "39K", "quadrupole_coupling_size_MHz": 1.43, "highest_NQR_line_MHz": 0.718}, "Y": {"Vzz_1e21_V_per_m2": 0.57, "asymmetry": 0.09}, "Sc": {"Vzz_1e21_V_per_m2": -0.178, "asymmetry": 0.0, "Vzz_axis": "along c", "isotope": "45Sc", "quadrupole_coupling_size_MHz": 0.948, "highest_NQR_line_MHz": 0.203}, "Te1": {"Vzz_1e21_V_per_m2": 0.34, "asymmetry": 0.0}, "Te2": {"Vzz_1e21_V_per_m2": 5.55, "asymmetry": 0.01}}}, "structure": {"cell": {"a": 8.84, "c": 24.284}, "sites": [["K", "3a", 0, 0, 0], ["K", "9e", 0.5, 0, 0], ["Y", "9d", 0.5, 0, 0.5], ["Sc", "3b", 0, 0, 0.5], ["Te", "6c", 0, 0, 0.2378], ["Te", "18h", 0.1617, 0.8383, 0.5692]], "relaxed_in": "r²SCAN+rVV10", "starting_structure": "a calculated one from the Alexandria database"}, "ground_state": {"method": "r²SCAN+rVV10", "program": "dft", "energy_above_hull_meV_per_atom": 6, "magnetic_order": "none"}, "run_times": {"this_property": ["r²SCAN+rVV10 single point with electric field gradients (16 atoms, 108 k-points): 6 s on 16 vCPUs (AMD EPYC)."]}}